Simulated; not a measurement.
{"material": "amorphous Si₁₅Sb₁₃Se₄₃.₂Te₂₈.₈", "family": "chalcogenide glasses", "design": {"Ge": 0, "As": 0, "Sb": 13, "Si": 15, "Ga": 0, "chalcogens": {"Se": 60, "Te": 40}}, "nominal_atomic_percent": {"Si": 15, "Sb": 13, "Se": 43.2, "Te": 28.8}, "method": "One small cell of this glass, which a learned potential quenched from the melt. r²SCAN-D3 in the DFT code relaxed the atoms without spin, in a cell whose volume the potential had set, and HSE06 was run on the result. A gap lies between a cell's highest filled and lowest empty levels at Γ. The gap without tail states leaves about four orbitals per hundred atoms out of each band. The formation energy is from the elements' crystals, with no correction. The quench is many orders of magnitude faster than any real melt's, and the glass has no hydrogen or pores, so a deposited film may be denser or lighter. This composition may crystallise or unmix when it is really melted. In tests r²SCAN-D3 lowered the potential's resting cells by 20 to 75 meV/atom, so the potential's structures are approximate. No glass with Sb and without Ge was compared with measurements. In such selenides this potential has given Sb four Se at 2.72 Å, where measured Ge–Ga–Sb–Se glasses have three at 2.58 Å, so this network may be its artefact.", "check_against_measurements": "None of these values has been checked against measurements.", "atoms_in_the_cell": {"Sb": 12, "Se": 35, "Si": 12, "Te": 23}, "shows_crystalline_order": false, "formation_energy_ev_per_atom": -0.186, "relaxation": {"converged": true, "steps": 33, "energy_change_ev": -2.571, "largest_force_left_ev_per_angstrom": 0.047}, "structure_from_the_learned_potential": {"cubic_cell_side_angstrom": 14.024, "positions_angstrom": {"Sb": [[0.746, 7.995, 11.625], [6.957, 1.983, 12.331], [2.736, 4.821, 7.24], [1.571, 0.952, 10.716], [13.875, 9.418, 5.497], [6.317, 10.038, 5.314], [5.643, 8.526, 0.234], [4.177, 2.325, 1.427], [11.324, 11.187, 13.566], [10.924, 11.285, 7.787], [12.258, 5.3, 12.96], [6.384, 12.959, 2.222]], "Se": [[3.197, 4.264, 2.888], [12.857, 2.768, 13.065], [13.716, 7.571, 3.644], [1.0, 1.05, 8.178], [12.341, 0.303, 10.647], [2.425, 3.038, 13.416], [12.418, 11.687, 1.891], [8.115, 6.94, 8.791], [5.677, 8.915, 10.927], [0.022, 5.669, 0.799], [6.576, 12.966, 10.328], [13.777, 5.734, 10.908], [1.757, 13.301, 1.047], [4.613, 13.099, 7.391], [8.023, 0.357, 7.064], [8.003, 9.443, 0.872], [13.474, 11.78, 8.143], [4.042, 1.765, 10.127], [2.741, 0.924, 4.532], [5.128, 5.451, 10.569], [2.35, 7.989, 9.542], [11.271, 8.54, 13.739], [4.567, 8.414, 2.631], [9.451, 2.651, 12.058], [13.852, 12.8, 4.284], [13.767, 11.342, 12.626], [8.267, 6.477, 12.475], [7.632, 10.678, 7.552], [10.099, 13.431, 10.213], [11.54, 0.834, 7.021], [4.473, 10.871, 0.061], [2.854, 7.164, 12.977], [1.301, 9.55, 1.536], [13.998, 2.29, 2.399], [3.442, 11.634, 3.842]], "Si": [[9.076, 8.542, 13.092], [1.692, 2.835, 3.807], [0.367, 11.497, 0.781], [0.474, 3.454, 0.465], [3.96, 7.37, 11.014], [4.482, 13.61, 9.627], [6.776, 12.732, 8.051], [13.069, 13.994, 8.516], [6.877, 6.961, 10.658], [1.776, 13.179, 3.349], [9.756, 0.868, 8.482], [3.423, 10.271, 1.986]], "Te": [[11.615, 6.186, 4.052], [10.073, 0.389, 3.637], [11.308, 6.238, 6.787], [13.616, 7.528, 7.635], [6.288, 1.357, 3.524], [6.805, 6.037, 3.294], [2.598, 12.369, 10.738], [11.142, 9.998, 5.303], [6.304, 3.824, 0.309], [10.082, 1.124, 1.0], [3.365, 6.837, 5.334], [11.055, 9.131, 9.642], [4.751, 3.122, 6.299], [8.949, 3.749, 6.288], [8.967, 10.158, 11.12], [8.709, 12.03, 3.564], [4.353, 8.76, 6.975], [9.431, 3.161, 9.492], [6.68, 4.958, 7.329], [0.536, 3.903, 5.746], [7.963, 13.714, 13.899], [8.797, 4.128, 3.486], [8.097, 7.906, 4.874]]}}, "structure_relaxed_by_dft": {"cubic_cell_side_angstrom": 14.024, "positions_angstrom": {"Sb": [[0.72, 7.488, 11.952], [6.901, 2.497, 12.175], [2.784, 4.939, 7.496], [1.686, 0.277, 11.215], [13.805, 9.591, 5.292], [6.406, 9.682, 4.997], [5.771, 8.705, 0.207], [3.985, 2.658, 1.107], [11.687, 10.92, 13.2], [11.202, 11.028, 8.138], [12.024, 5.046, 12.892], [5.857, 13.926, 2.388]], "Se": [[3.072, 4.409, 2.81], [12.545, 2.543, 13.427], [13.525, 7.581, 3.636], [0.685, 1.333, 9.021], [11.82, 0.336, 10.882], [2.071, 3.013, 13.35], [12.387, 11.611, 1.6], [8.358, 7.608, 9.071], [5.528, 8.994, 11.205], [13.74, 5.634, 0.769], [6.597, 12.639, 10.135], [13.722, 5.338, 10.929], [1.839, 13.207, 1.096], [4.637, 13.08, 7.263], [7.79, 0.63, 7.183], [8.121, 9.873, 0.381], [13.605, 12.003, 8.305], [3.961, 1.316, 10.466], [3.063, 0.954, 4.216], [5.305, 5.636, 10.295], [2.257, 7.899, 9.849], [11.325, 8.309, 13.609], [4.793, 8.39, 2.794], [9.33, 3.002, 12.25], [13.939, 12.737, 4.302], [0.199, 11.03, 12.636], [8.129, 6.527, 12.594], [7.747, 10.716, 7.202], [9.613, 13.616, 10.402], [11.338, 0.728, 7.274], [4.499, 10.976, 0.296], [2.983, 6.757, 13.156], [1.411, 9.482, 1.817], [13.976, 2.266, 2.573], [3.56, 11.612, 4.026]], "Si": [[9.176, 8.537, 12.879], [1.781, 2.844, 3.82], [0.502, 11.374, 0.865], [0.236, 3.395, 0.599], [3.944, 7.274, 11.194], [4.48, 13.305, 9.552], [6.814, 12.673, 7.843], [12.86, 0.048, 8.842], [6.903, 7.192, 10.732], [1.862, 13.126, 3.43], [9.505, 1.073, 8.638], [3.544, 10.217, 2.226]], "Te": [[11.572, 6.051, 4.173], [9.849, 0.233, 3.129], [11.45, 5.811, 6.956], [13.772, 7.61, 7.476], [6.445, 2.379, 3.647], [7.823, 6.24, 2.314], [2.723, 11.792, 10.397], [11.107, 10.23, 5.476], [5.795, 4.398, 13.975], [9.899, 14.007, 0.417], [2.917, 7.029, 5.627], [12.055, 8.642, 9.423], [5.17, 3.487, 7.048], [9.168, 3.932, 6.459], [9.005, 9.694, 10.629], [7.902, 12.391, 3.604], [4.834, 8.452, 7.031], [9.26, 3.484, 9.442], [6.921, 5.662, 6.659], [0.767, 3.73, 5.929], [7.187, 0.014, 13.838], [8.72, 3.648, 2.672], [8.652, 7.862, 4.463]]}}, "run_times": ["a learned potential's quench at 0.5 K/ps in LAMMPS, 4 melts to a run, 4 runs (399 to 400 atoms): 7,233 to 7,275 s each on 4 vCPUs (AMD EPYC).", "a learned potential's quench of 6 small cells in LAMMPS (79 atoms): 258 s on 4 vCPUs (AMD EPYC).", "r²SCAN-D3 relaxation, 6 runs (79 to 82 atoms): 174 to 587 s each on 16 vCPUs (AMD EPYC).", "r²SCAN-D3 single point, 6 runs (79 to 82 atoms): 8 to 16 s each on 16 vCPUs (AMD EPYC).", "HSE06 single point, 6 runs (79 to 82 atoms): 34 to 53 s each on 16 vCPUs (AMD EPYC, Intel Xeon)."]}